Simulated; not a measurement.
{"formula": "Sr2Si5N8", "space_group": "Pmn2_1", "property": "relaxed structure and ground state", "method": {"name": "PBE0", "program": "dft", "in_general": "The crystal is relaxed with density functional theory in a plane-wave PAW code, using PBE0, a hybrid functional with a quarter of exact exchange, with spin. DFT starts from a learned potential's guess (PET-MAD or PET-OMat) where that lies near the starting structure, and from the starting structure too where the guess goes far. A few collinear magnetic orders are tried wherever a moment survives, and the relaxation keeps the starting symmetry unless such an order lowers it. All this is at 0 K, for perfectly ordered crystals, without zero-point energy, spin–orbit coupling, a Hubbard U or long-range dispersion forces. Here r²SCAN relaxes each crystal first and searches its magnetic orders. PBE0 then relaxes it again on a coarser k-mesh, and its energy is corrected to the usual mesh by the change that r²SCAN shows between the two. In HSE06, where we tested it, that leaves an error of about 2 meV per atom in an insulator, and up to 20 in a metal. Where both functionals give a crystal no moments and a gap of over 0.15 eV, and r²SCAN shows that the coarser mesh displaces its structure, that is corrected in the same way."}, "values": {"volume_Å3_per_atom": 12.09, "density_g_per_cm3": 3.92, "formation_energy_eV_per_atom": -1.275, "band_gap_eV": 5.22, "least_direct_gap_eV": 5.26, "magnetic_order": "none"}, "structure": {"cell": {"a": 5.7, "b": 6.827, "c": 9.324}, "sites": [["Sr", "2a", 0, 0.1158, 0], ["Sr", "2a", 0, 0.126, 0.3684], ["Si", "2a", 0, 0.58, 0.9069], ["Si", "2a", 0, 0.5979, 0.466], ["Si", "2a", 0, 0.945, 0.6906], ["Si", "4b", 0.2483, 0.6676, 0.1851], ["N", "2a", 0, 0.4132, 0.5945], ["N", "2a", 0, 0.5752, 0.0962], ["N", "2a", 0, 0.8093, 0.8461], ["N", "2a", 0, 0.825, 0.5299], ["N", "4b", 0.2474, 0.0868, 0.6962], ["N", "4b", 0.2496, 0.5563, 0.357]], "relaxed_in": "PBE0", "starting_structure": "a calculated one from the Materials Project", "before_relaxation": {"space_group": "Pmn2_1", "cell": {"a": 5.708, "b": 6.839, "c": 9.331}, "sites": [["Sr", "2a", 0, 0.1175, 0], ["Sr", "2a", 0, 0.1288, 0.3683], ["Si", "2a", 0, 0.5801, 0.907], ["Si", "2a", 0, 0.5981, 0.4662], ["Si", "2a", 0, 0.9453, 0.6907], ["Si", "4b", 0.2483, 0.6672, 0.1852], ["N", "2a", 0, 0.4141, 0.5949], ["N", "2a", 0, 0.5747, 0.0964], ["N", "2a", 0, 0.8091, 0.8459], ["N", "2a", 0, 0.8251, 0.5301], ["N", "4b", 0.247, 0.0873, 0.6963], ["N", "4b", 0.2494, 0.5559, 0.3571]]}}, "notes_on_the_results": {"notes": ["Relaxed Sr₂Si₅N₈: space group Pmn2_1, 30 atoms in the primitive cell, 12.09 Å³ per atom, 3.92 g/cm³", "Neighbours: Sr1 has 10 N at 2.54 to 3.26 Å and 1 Si at 3.11 Å [1 more N at 3.80 Å]. Sr2 has 8 N (6 at 2.55 to 2.89 and 2 at 3.27 Å) and 4 Si (1 at 3.25, 2 at 3.33 and 1 at 3.35 Å) [2 more N at 3.38 Å]. Si1, Si2 and Si4 have 4 N at 1.66 to 1.77 Å [SiN₄ tetrahedron, angles 105 to 115°]. Si3 has 4 N (3 at 1.71 and 1 at 1.72 Å) [SiN₄ tetrahedron, angles 106 to 119°]. N1 has 3 Si (1 at 1.74 and 2 at 1.75 Å) and 1 Sr at 2.88 Å. N2 has 3 Si (2 at 1.76 and 1 at 1.77 Å) and 1 Sr at 3.26 Å. N3 and N4 have 2 Si at 1.66 to 1.72 Å (140 to 142° apart) and 3 Sr (1 at 2.54 to 2.55 and 2 at 2.89 Å). N5 has 2 Si at 1.68 and 1.71 Å (125° apart) and 3 Sr (1 at 2.60, 1 at 2.71 and 1 at 3.17 Å). N6 has 3 Si at 1.77 Å and 2 Sr at 2.97 and 3.27 Å. The shortest Si–Si distance is 2.83 Å and Sr–Sr 3.44 Å.", "Formation energy: −1.275 eV per atom, from fcc Sr (space group Fm-3m), Si (space group Fd-3m) and N₂ molecules.", "Magnetism: no moments.", "r²SCAN had relaxed the crystal to 12.13 Å³ per atom.", "Band gap (PBE0): 5.22 eV, indirect, from a point near k = (0, 0.2, 0) to Γ. At their nearest, the two edges' k-points lie 0.18 Å⁻¹ apart. The least direct gap is 5.26 eV, at Γ. On this structure r²SCAN's gap is 3.76 eV, from a point near k = (0, 0.2, 0) to the zone-boundary point k = (0, 0.5, 0), and its least direct gap is 3.79 eV. Here k is in the reciprocal axes of the conventional cell."]}, "run_times": {"this_calculation": ["r²SCAN single point, 3 runs (30 atoms): from 13 s (12 k-points) to 45 s (120 k-points) on 4 vCPUs, summing to 91 s.", "r²SCAN single point (30 atoms, 120 k-points): 19 s on 16 vCPUs (AMD EPYC).", "r²SCAN relaxation (30 atoms, 36 k-points, 5 steps): 35 s on 4 vCPUs (Intel Xeon Platinum 8375C).", "PBE0 relaxation (30 atoms, 12 k-points, 5 steps): 51 s on 16 vCPUs (AMD EPYC).", "r²SCAN single point with band energies, 2 runs (30 atoms, 36 k-points): 9 s (bands at 25 k-points) and 17 s (bands at 56 k-points) on 16 vCPUs (AMD EPYC).", "PBE0 single point with band energies (30 atoms, 18 k-points, bands at 3 k-points): 24 s on 16 vCPUs (AMD EPYC).", "Together these used 40 vCPU-minutes."]}}